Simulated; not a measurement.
{"formula": "CaLaAuSe3", "space_group": "P2_1/m", "property": "electric field gradients and quadrupole couplings", "method": {"name": "r²SCAN+rVV10", "program": "dft", "known_error": "These runs use's own PAW data, which differ from the ground state's."}, "notes": ["The gradients are for atoms at rest. Vzz is the tensor's principal value of largest size. A coupling is the size of eQVzz/h, for the isotope's tabulated quadrupole moment Q (Stone, IAEA, INDC(NDS)-0833, 2021). A site's number counts its element's sites in the structure's order.", "Spin–orbit coupling is left out, which can move the gradients at and beside Au. In our tests it moved some heavy elements' by next to nothing, and Bi's in Bi₂Se₃ by over half."], "caution": "The crystal's structure or ground state is in some doubt; see the notes after the results.", "structure": {"cell": {"a": 7.907, "b": 4.137, "c": 9.89, "beta": 103.64}, "sites": [["Ca", "2e", 0.2635, 0.25, 0.2974], ["La", "2e", 0.7052, 0.25, 0.1655], ["Au", "2e", 0.1193, 0.25, 0.5731], ["Se", "2e", 0.0202, 0.25, 0.8109], ["Se", "2e", 0.5766, 0.25, 0.8542], ["Se", "2e", 0.6867, 0.25, 0.468]], "relaxed_in": "r²SCAN+rVV10", "starting_structure": "a calculated one from the Open Quantum Materials Database"}, "values": {"sites": {"Ca": {"Vzz_1e21_V_per_m2": 1.44, "asymmetry": 0.58, "isotope": "43Ca", "quadrupole_coupling_size_MHz": 1.42, "highest_NQR_line_MHz": 0.294}, "La": {"Vzz_1e21_V_per_m2": 1.17, "asymmetry": 0.23, "isotope": "139La", "quadrupole_coupling_size_MHz": 5.81, "highest_NQR_line_MHz": 1.24}, "Au": {"Vzz_1e21_V_per_m2": 23.1, "asymmetry": 0.14, "Vzz_axis": "at 74° to its shortest bond (to Se)", "isotope": "197Au", "quadrupole_coupling_size_MHz": 306, "highest_NQR_line_MHz": 153}, "Se1": {"Vzz_1e21_V_per_m2": 20.6, "asymmetry": 0.03}, "Se2": {"Vzz_1e21_V_per_m2": -3.13, "asymmetry": 0.41}, "Se3": {"Vzz_1e21_V_per_m2": -22.0, "asymmetry": 0.37}}}, "ground_state": {"method": "r²SCAN+rVV10", "program": "dft", "energy_above_hull_meV_per_atom": 136, "magnetic_order": "none"}, "notes_on_the_results": {"notes": ["By Löwdin's projections in the DFT code, Au's d orbitals hold 9.72 electrons, and dxy + dx²−y² − (dxz + dyz)/2 − dz² is −0.02, with z along the axis of Vzz. These counts move charge from anions to cations, so they compare only between sites with like neighbours, and to about 0.03 electron. A positive imbalance makes Vzz more positive, but uneven p orbitals, which aren't counted, often outweigh it.", "The gradient at Au is less sure than the known error says. Those of linear gold(I) were 11 to 38% too small, and those of square-planar gold(III) up to 1.9 mm/s off, most of all where the measured one is near zero.", "The remaining notes are on the crystal's structure and ground state.", "In r²SCAN+rVV10, a gap as narrow as this crystal's is often half the real one, or less."]}, "run_times": {"this_property": ["r²SCAN+rVV10 single point with electric field gradients (12 atoms, 600 k-points): 29 s on 16 vCPUs (Intel Xeon).", "r²SCAN+rVV10 single point with electric field gradients on a coarser k-mesh as a check (12 atoms, 280 k-points): 43 s on 4 vCPUs (Intel Xeon).", "r²SCAN+rVV10 single point (12 atoms, 280 k-points): 26 s on 16 vCPUs (AMD EPYC).", "Together these used 18 vCPU-minutes."]}}